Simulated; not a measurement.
{"formula": "Sc2(SeO4)3", "space_group": "P2_1/c", "property": "elastic stiffness", "method": {"name": "r²SCAN, from the stresses under strains of about 1% with the atoms relaxed, at 0 K", "program": "dft", "known_error": "In our tests of r²SCAN on semiconductors and insulators without moments, the bulk modulus was typically 6% from the measured one (167 crystals), and the shear modulus 4%, mostly too high (57)."}, "notes": ["The constants are the independent ones, in Voigt's notation, with x along a and y in the plane of a and b.", "The first three moduli are a polycrystal's, as Hill's means of Reuss's and Voigt's bounds, and they give the sound speeds and the Debye temperature. The hydrostatic bulk modulus is a single crystal's, in the limit of zero pressure. The minimum conductivity is Cahill's estimate of what vibrations alone would carry in the same solid fully disordered, at high temperature, and isn't the crystal's.", "An elastically stable crystal can still have unstable vibrations.", "The remaining notes are on the crystal's structure and ground state.", "The gap in r²SCAN is typically 20 to 30% too narrow, by our tests."], "values": {"bulk_modulus_GPa": 34.8, "shear_modulus_GPa": 28.1, "young_modulus_GPa": 66.3, "poisson_ratio": 0.18, "elastically_stable": true, "elastic_constants_GPa": {"C11": 67.6, "C12": 36.5, "C13": 3.9, "C22": 94.8, "C23": 16.0, "C33": 61.7, "C44": 23.9, "C55": 26.3, "C66": 40.3, "C15": 5.2, "C25": 4.3, "C35": 5.7, "C46": -3.5}, "density_g_per_cm3": 3.36, "hydrostatic_bulk_modulus_GPa": 32.1, "bulk_modulus_bounds_GPa": [32.1, 37.4], "shear_modulus_bounds_GPa": [26.8, 29.3], "universal_anisotropy_index": 0.62, "bulk_over_shear_modulus": 1.24, "young_moduli_along_x_y_z_GPa": [52.9, 71.9, 57.9], "linear_compressibilities_along_x_y_z_per_TPa": [12.5, 3.46, 15.1], "longitudinal_sound_speed_km_per_s": 4.64, "transverse_sound_speed_km_per_s": 2.89, "mean_sound_speed_km_per_s": 3.18, "debye_temperature_K": 384, "minimum_lattice_thermal_conductivity_W_per_m_K": 0.95}, "measured": ["Measured: density 3.37 g/cm³ (monoclinic, X-ray density)."], "structure": {"cell": {"a": 8.913, "b": 9.224, "c": 15.2, "beta": 124.86}, "sites": [["Sc", "4e", 0.1315, 0.0318, 0.3844], ["Sc", "4e", 0.3691, 0.0335, 0.1175], ["Se", "4e", 0.0416, 0.7472, 0.5068], ["Se", "4e", 0.2453, 0.1229, 0.849], ["Se", "4e", 0.4672, 0.6167, 0.8569], ["O", "4e", 0.0158, 0.625, 0.9246], ["O", "4e", 0.0351, 0.6875, 0.1049], ["O", "4e", 0.0584, 0.0262, 0.777], ["O", "4e", 0.1239, 0.1312, 0.0645], ["O", "4e", 0.2024, 0.2034, 0.3262], ["O", "4e", 0.2382, 0.6676, 0.5565], ["O", "4e", 0.3212, 0.0772, 0.5459], ["O", "4e", 0.3337, 0.6064, 0.8987], ["O", "4e", 0.3396, 0.0895, 0.9759], ["O", "4e", 0.388, 0.0817, 0.8182], ["O", "4e", 0.3953, 0.0002, 0.2601], ["O", "4e", 0.4635, 0.7194, 0.3149]], "relaxed_in": "r²SCAN", "starting_structure": "a measured one from the Crystallography Open Database"}, "ground_state": {"method": "r²SCAN", "program": "dft", "energy_above_hull_meV_per_atom": 0, "magnetic_order": "none"}, "run_times": {"this_property": ["r²SCAN relaxation in a fixed cell for the elastic constants, 9 runs (68 atoms, 24 k-points): from 42 s (3 steps) to 90 s (6 steps) on 16 vCPUs (AMD EPYC), summing to 11 min."]}}